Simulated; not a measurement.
{"formula": "MgFeCl5", "space_group": "C2/c", "property": "relaxed structure and formation energy", "method": {"name": "r²SCAN+U+rVV10 (U = 2.5 eV on Fe)", "program": "dft", "known_error": "On oxides and halides with a U in our tests, it missed measured formation enthalpies by 0.03 eV per atom and volumes by 2% on average. Its competing phases and elements may have used any of our builds. Put on one zero, their energies agreed within 0.13 meV per atom in nine of ten, but about one magnetic run in fifty ended in another state."}, "notes": ["A learned potential took the relaxation's first steps, and DFT finished it. No distortion of lower symmetry was looked for, except any that an order of spins or orbitals brings, so the crystal may be unstable against one.", "The hull is built from a list of measured and predicted phases of these elements, in the same method. Most of those were relaxed by a learned potential and then loosely by DFT, which in a few left the potential's cell as it was.", "The energies of the metals with a U, and of O₂, F₂ and Cl₂, each have a shift that is fitted to measured formation enthalpies.", "A label such as Cl1 counts that element's sites, in the structure's order.", "The formation energy is relative to hcp Mg, Fe's fitted energy and Cl₂'s fitted energy.", "Our list of phases has no other structure of this formula, so none was compared.", "Its gap is called direct or indirect in the zone of the magnetic cell, which is twice as large as the crystal's primitive cell and folds its bands.", "In our tests on five chlorides and bromides, the gap in r²SCAN with a U was up to 1.5 eV too narrow.", "r²SCAN+U+rVV10 can choose the wrong magnetic order, or give one to a crystal that really has none."], "values": {"formation_energy_eV_per_atom": -1.431, "energy_above_hull_meV_per_atom": 95, "band_gap_eV": 2.18, "gap_is_direct": true, "least_direct_gap_eV": 2.18, "density_g_per_cm3": 2.37, "volume_Å3_per_atom": 25.76, "magnetic_order": "antiferromagnetic", "kind_of_order_is_decided_in_this_method": true, "net_moment_μB_per_formula_unit": 0.0, "dimensions_of_bonding": 3, "is_polar": false, "nearest_neighbours_Å": {"Fe–Cl": 2.21, "Mg–Cl": 2.41}, "neighbours": {"Mg": "6 Cl (2 at 2.41, 2 at 2.55 and 2 at 2.56 Å) [MgCl₆ octahedron, angles 85 to 95°]", "Fe": "4 Cl at 2.21 Å [FeCl₄ tetrahedron, angles 103 to 115°]", "Cl1": "2 Mg at 2.41 Å (149° apart)", "Cl2": "1 Fe at 2.21 Å and 1 Mg at 2.56 Å", "Cl3": "1 Fe at 2.21 Å and 1 Mg at 2.55 Å"}, "lowest_mixture_of_other_formulas": [{"formula": "FeCl3", "space_group": "R-3", "share_of_atoms": 0.571, "formation_energy_eV_per_atom": -1.054, "structure_is_from": "the Materials Project"}, {"formula": "MgCl2", "space_group": "R-3m", "share_of_atoms": 0.429, "formation_energy_eV_per_atom": -2.155, "structure_is_from": "the Materials Project"}], "energy_above_that_mixture_meV_per_atom": 95}, "structure": {"cell": {"a": 9.644, "b": 9.175, "c": 9.277, "beta": 118.52}, "sites": [["Mg", "4a", 0, 0, 0], ["Fe", "4e", 0, 0.4016, 0.25], ["Cl", "4e", 0, 0.9307, 0.25], ["Cl", "8f", 0.0316, 0.2725, 0.4647], ["Cl", "8f", 0.2042, 0.4486, 0.8421]], "relaxed_in": "r²SCAN+U+rVV10 (U = 2.5 eV on Fe)", "before_relaxation": {"source": "a calculated one from the Alexandria database", "space_group": "C2/c", "cell": {"a": 9.864, "b": 9.903, "c": 9.278, "beta": 118.55}, "sites": [["Mg", "4a", 0, 0, 0], ["Fe", "4e", 0, 0.3823, 0.25], ["Cl", "4e", 0, 0.9337, 0.25], ["Cl", "8f", 0.0148, 0.2587, 0.4556], ["Cl", "8f", 0.1997, 0.4783, 0.8424]]}}, "notes_on_the_results": {"notes": ["Through its 6 Cl, Mg shares corners with 2 Mg (Mg–Cl–Mg 149°) and 4 Fe. Through its 4 Cl, Fe shares corners with 4 Mg.", "Occupations of the d shells' natural orbitals, out of 1 for each spin, with U = 2.5 eV on Fe: Fe, majority 1.00 × 4, 0.99 and minority 0.26, 0.23, 0.22, 0.14, 0.11."]}, "run_times": {"relaxation_and_ground_state": ["The learned potential PET-OMat, first guess at the structure, which DFT may not use (14 atoms): 10 s on 4 vCPUs (Intel Xeon).", "r²SCAN+U+rVV10 single point, 19 runs (spin-polarised): from 6 s (28 atoms, 16 k-points, light settings) to 45 s (28 atoms, 64 k-points) on 16 vCPUs, summing to 4.7 min.", "r²SCAN+U+rVV10 single point, 7 runs (14 atoms): from 9 s (18 k-points, light settings) to 24 s (32 k-points, spin-polarised) on 4 vCPUs (Intel Xeon), summing to 1.8 min.", "r²SCAN+U+rVV10 relaxation, 2 runs (14 atoms, 32 k-points, spin-polarised): 13 s (2 steps) and 29 s (6 steps) on 16 vCPUs (Intel Xeon).", "r²SCAN+U+rVV10 single point with band energies, 2 runs (28 atoms, 64 k-points, spin-polarised): 72 s (bands at 20 k-points) and 2.6 min (bands at 59 k-points) on 16 vCPUs (Intel Xeon).", "Together these used 2.6 vCPU-hours."]}}